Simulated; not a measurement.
{"material": "amorphous B₀.₉Y₀.₁O₀.₉₁N₀.₃₉ on GaN", "family": "amorphous insulators on GaN and silicon carbide", "design": {"channel": "GaN", "host": "B", "guest": "Y", "share": 0.1, "nitrogen": 0.3}, "what": "one cell of amorphous B₀.₉Y₀.₁O₀.₉₁N₀.₃₉", "formula": "Y6B53N23O54", "method": "Quenched from the melt with the learned potential PET-MAD, which also gave the vibrations, and relaxed with its cell in r²SCAN (our DFT code). The gap with vibrations is from one snapshot, so its difference from the gap at rest is noisy. A gap is at Γ. It passes over one filled level for every 20 anions, and up to as many empty ones that are spread over fewer than ten atoms. The optical permittivity is from r²SCAN in VASP.", "check_against_measurements": {"summary": "Barriers for holes were compared with 18 photoemission values from three groups, mostly of simple oxides on GaN. A change of insulator within one group's values was 0.63 eV off, against 1.03 eV for predicting no change, but among the metal oxides alone it was hardly better than predicting no change. Barriers for electrons failed the same check (1.6 eV off, no better than no change), and oxynitrides, the interface's own dipole and the other properties are unchecked.", "properties": {"barrier for holes": {"bar": "missed, with an error in a change of 0.63 eV, where 0.5 was allowed and predicting no change gives 1.03", "least_change_taken_as_resolved": "0.65 eV"}}, "failed": {"barrier for electrons": "an error in a change of 1.63 eV, against a bar of 0.50 and 1.60 for predicting no change"}}, "known_limit": "Against 12 measured cases on GaN and SiC, ten of this method's conduction edges were within about 0.8 eV, as often high as low. MgO's was about 3 eV too low, and that of an oxide of Al and Ti 1.5 eV too high. So a change in the barrier for electrons between insulators was no better than predicting none.", "caveats": ["By our own rule, a cell is partly crystallised if its cations' strongest Bragg peak is over half a perfect crystal's. Glassy ones have 0.15 to 0.4 of it, and some lie between.", "The hybrid's gaps of these glasses can miss those of real films by about 2 eV either way. Silica's is 9.9 eV against a measured 8.9 (Afanas'ev and Stesmans, 2000), and MgO's barriers on GaN are 2.3 eV for holes and 0.1 for electrons, against a measured 1.2 and 2.8 (Supardan and colleagues, 2019)."], "quench_ps": 14.7, "partly_crystallised": false, "density_g_cm3": 2.278, "optical_permittivity_zz": 2.695, "gap_ev": {"r2scan": 4.652, "hse06": 5.597, "dielectric_dependent_pbe0": 7.456, "dielectric_dependent_pbe0_with_vibrations": 7.22}, "cations": {"B": {"anions_around": 2.943, "median_bond_angstrom": 1.394}, "Y": {"anions_around": 6.5, "median_bond_angstrom": 2.362}}, "largest_force_left_ev_angstrom": 0.043, "structure_from_learned_potential": {"lattice_angstrom": [[11.907, 0.0, 0.0], [0.0, 11.907, 0.0], [0.0, 0.0, 11.907]], "sites_fractional": [["B", 0.445, 0.8699, 0.4114], ["O", 0.5662, 0.9823, 0.9813], ["O", 0.956, 0.5481, 0.5921], ["B", 0.3534, 0.773, 0.3321], ["B", 0.9578, 0.0891, 0.8294], ["O", 0.1495, 0.7176, 0.02], ["O", 0.7187, 0.3659, 0.5829], ["N", 0.8378, 0.0691, 0.3292], ["O", 0.8671, 0.5857, 0.0881], ["N", 0.677, 0.7518, 0.6127], ["B", 0.637, 0.2804, 0.2029], ["O", 0.0809, 0.798, 0.1866], ["B", 0.7618, 0.1685, 0.3206], ["B", 0.1278, 0.1453, 0.2887], ["B", 0.5152, 0.7964, 0.1994], ["O", 0.9325, 0.1697, 0.1735], ["B", 0.4399, 0.1897, 0.5131], ["B", 0.3562, 0.115, 0.793], ["B", 0.6446, 0.6995, 0.7116], ["O", 0.519, 0.9271, 0.4767], ["B", 0.2251, 0.6056, 0.3139], ["B", 0.9568, 0.8349, 0.4666], ["O", 0.6646, 0.6106, 0.4588], ["O", 0.5045, 0.5998, 0.9117], ["Y", 0.6769, 0.0149, 0.138], ["B", 0.9306, 0.6395, 0.5255], ["N", 0.406, 0.0246, 0.8562], ["B", 0.0743, 0.2277, 0.9206], ["Y", 0.5578, 0.4037, 0.6547], ["N", 0.9784, 0.8262, 0.0054], ["B", 0.1319, 0.408, 0.0252], ["O", 0.8686, 0.8156, 0.7832], ["O", 0.565, 0.0552, 0.2757], ["N", 0.5354, 0.5032, 0.2897], ["N", 0.7525, 0.488, 0.317], ["B", 0.2627, 0.1768, 0.6253], ["O", 0.0112, 0.8247, 0.3662], ["B", 0.7289, 0.2989, 0.4988], ["O", 0.6717, 0.7547, 0.8131], ["N", 0.7323, 0.2057, 0.2037], ["N", 0.683, 0.0912, 0.7004], ["B", 0.8592, 0.4497, 0.2597], ["O", 0.0463, 0.0654, 0.2922], ["O", 0.5273, 0.3481, 0.8256], ["N", 0.177, 0.3759, 0.5014], ["N", 0.9633, 0.1864, 0.8964], ["O", 0.2187, 0.9454, 0.8628], ["O", 0.5383, 0.1694, 0.9215], ["B", 0.0642, 0.7827, 0.0737], ["B", 0.197, 0.4876, 0.4731], ["B", 0.6464, 0.4624, 0.2657], ["N", 0.827, 0.6399, 0.8968], ["N", 0.3591, 0.2276, 0.8443], ["B", 0.1543, 0.0431, 0.8647], ["B", 0.3511, 0.6753, 0.1561], ["B", 0.4797, 0.2547, 0.8661], ["O", 0.8276, 0.2728, 0.0315], ["B", 0.6669, 0.721, 0.4987], ["B", 0.5236, 0.1515, 0.3105], ["B", 0.2207, 0.2473, 0.1269], ["O", 0.7663, 0.2126, 0.8532], ["O", 0.2079, 0.7132, 0.7769], ["N", 0.4608, 0.7117, 0.128], ["B", 0.194, 0.4227, 0.2272], ["O", 0.3011, 0.2353, 0.0433], ["N", 0.4558, 0.8277, 0.2983], ["O", 0.5363, 0.2519, 0.2474], ["B", 0.3392, 0.9209, 0.8592], ["B", 0.8522, 0.2298, 0.9323], ["O", 0.1446, 0.5502, 0.6689], ["O", 0.8418, 0.9508, 0.1033], ["O", 0.9024, 0.7258, 0.2275], ["B", 0.1943, 0.6117, 0.0387], ["B", 0.505, 0.0571, 0.9221], ["O", 0.1755, 0.5344, 0.2342], ["B", 0.63, 0.9109, 0.4487], ["B", 0.1258, 0.3256, 0.6016], ["N", 0.5216, 0.2079, 0.6018], ["N", 0.7338, 0.2329, 0.4139], ["O", 0.1424, 0.2083, 0.3854], ["O", 0.384, 0.6289, 0.7573], ["O", 0.159, 0.2241, 0.6426], ["O", 0.8624, 0.0571, 0.7738], ["Y", 0.5257, 0.5357, 0.0822], ["B", 0.3262, 0.7212, 0.7989], ["O", 0.2977, 0.0928, 0.6969], ["B", 0.193, 0.3095, 0.3987], ["O", 0.3041, 0.6012, 0.0757], ["B", 0.9962, 0.7849, 0.2624], ["B", 0.4878, 0.6085, 0.8026], ["N", 0.3804, 0.8111, 0.8547], ["B", 0.0438, 0.4964, 0.6396], ["B", 0.7594, 0.5713, 0.4066], ["Y", 0.0533, 0.8222, 0.8411], ["O", 0.0423, 0.3822, 0.6552], ["B", 0.9387, 0.097, 0.2612], ["O", 0.0487, 0.0177, 0.8177], ["O", 0.6474, 0.3938, 0.1654], ["B", 0.791, 0.7647, 0.8598], ["B", 0.7867, 0.6158, 0.0123], ["O", 0.4591, 0.1644, 0.4057], ["B", 0.7658, 0.128, 0.7775], ["B", 0.8663, 0.8711, 0.0294], ["B", 0.8454, 0.2519, 0.1519], ["O", 0.1971, 0.1612, 0.1967], ["O", 0.09, 0.3395, 0.943], ["N", 0.2131, 0.5853, 0.4301], ["O", 0.3272, 0.2085, 0.5381], ["O", 0.8581, 0.6197, 0.44], ["B", 0.2815, 0.208, 0.9342], ["O", 0.247, 0.3655, 0.314], ["O", 0.7741, 0.8297, 0.9624], ["O", 0.4755, 0.4528, 0.493], ["B", 0.9309, 0.6225, 0.8566], ["O", 0.8793, 0.355, 0.2072], ["O", 0.9723, 0.7444, 0.5443], ["O", 0.6778, 0.6248, 0.0427], ["O", 0.3407, 0.8221, 0.4399], ["N", 0.8884, 0.9261, 0.4961], ["B", 0.9043, 0.6171, 0.1921], ["O", 0.7053, 0.9954, 0.4667], ["O", 0.1363, 0.5203, 0.0013], ["N", 0.1713, 0.1528, 0.9084], ["B", 0.5023, 0.4826, 0.3946], ["O", 0.9422, 0.5321, 0.2592], ["O", 0.6649, 0.8046, 0.4173], ["B", 0.1322, 0.6258, 0.7528], ["Y", 0.7801, 0.9134, 0.6513], ["B", 0.6017, 0.147, 0.6482], ["O", 0.6086, 0.8441, 0.1552], ["N", 0.2972, 0.6912, 0.2655], ["B", 0.8214, 0.9961, 0.4261], ["Y", 0.5655, 0.7884, 0.9736], ["N", 0.1684, 0.3589, 0.1295], ["N", 0.0298, 0.6308, 0.8125], ["O", 0.5774, 0.5992, 0.7224]]}, "structure_after_r2scan": {"lattice_angstrom": [[11.94, -0.16, -0.072], [-0.16, 11.773, 0.238], [-0.072, 0.238, 11.896]], "sites_fractional": [["B", 0.446, 0.869, 0.4057], ["O", 0.5667, 0.9863, 0.9794], ["O", 0.956, 0.535, 0.5965], ["B", 0.3504, 0.7778, 0.3247], ["B", 0.9561, 0.0868, 0.8321], ["O", 0.1372, 0.7204, 0.0254], ["O", 0.7193, 0.366, 0.5756], ["N", 0.8461, 0.0675, 0.3343], ["O", 0.8623, 0.5961, 0.0937], ["N", 0.6797, 0.7478, 0.6084], ["B", 0.6461, 0.2821, 0.2037], ["O", 0.0739, 0.799, 0.1916], ["B", 0.7696, 0.1661, 0.3246], ["B", 0.1353, 0.144, 0.2867], ["B", 0.5173, 0.7972, 0.1982], ["O", 0.9415, 0.1786, 0.1822], ["B", 0.4415, 0.1883, 0.5082], ["B", 0.3551, 0.1156, 0.7877], ["B", 0.6409, 0.7017, 0.7096], ["O", 0.5225, 0.9178, 0.4752], ["B", 0.2172, 0.6097, 0.3071], ["B", 0.9592, 0.8307, 0.4754], ["O", 0.6681, 0.6018, 0.463], ["O", 0.5045, 0.6016, 0.9139], ["Y", 0.677, 0.0201, 0.1341], ["B", 0.934, 0.6327, 0.5328], ["N", 0.4041, 0.0254, 0.8556], ["B", 0.0764, 0.2248, 0.9216], ["Y", 0.5626, 0.4129, 0.645], ["N", 0.9733, 0.8328, 0.0073], ["B", 0.136, 0.4077, 0.0239], ["O", 0.8696, 0.8155, 0.784], ["O", 0.5739, 0.0516, 0.2802], ["N", 0.5428, 0.5021, 0.2874], ["N", 0.7577, 0.4854, 0.3219], ["B", 0.2627, 0.1707, 0.6146], ["O", 0.0074, 0.8246, 0.3722], ["B", 0.732, 0.2953, 0.4969], ["O", 0.6684, 0.7632, 0.8068], ["N", 0.7412, 0.2097, 0.2079], ["N", 0.6796, 0.0927, 0.7051], ["B", 0.864, 0.4545, 0.2631], ["O", 0.0532, 0.0609, 0.2916], ["O", 0.5243, 0.3556, 0.8142], ["N", 0.1738, 0.3745, 0.4974], ["N", 0.9644, 0.1823, 0.9], ["O", 0.2159, 0.9441, 0.8617], ["O", 0.5357, 0.1754, 0.9165], ["B", 0.0564, 0.7869, 0.0786], ["B", 0.1871, 0.4898, 0.4682], ["B", 0.6528, 0.4626, 0.2662], ["N", 0.8158, 0.64, 0.8996], ["N", 0.3568, 0.229, 0.8357], ["B", 0.1527, 0.0419, 0.8631], ["B", 0.3489, 0.6792, 0.1517], ["B", 0.4767, 0.2596, 0.8572], ["O", 0.8374, 0.2755, 0.0326], ["B", 0.6699, 0.7151, 0.4959], ["B", 0.5304, 0.1472, 0.3113], ["B", 0.2305, 0.2473, 0.1236], ["O", 0.7665, 0.2065, 0.8614], ["O", 0.1999, 0.7052, 0.791], ["N", 0.4619, 0.712, 0.1281], ["B", 0.2008, 0.4236, 0.2245], ["O", 0.3054, 0.2373, 0.036], ["N", 0.4561, 0.8302, 0.2931], ["O", 0.544, 0.2491, 0.2443], ["B", 0.3364, 0.9198, 0.859], ["B", 0.8565, 0.2261, 0.9367], ["O", 0.1395, 0.5413, 0.6845], ["O", 0.8393, 0.9653, 0.0892], ["O", 0.8915, 0.736, 0.2324], ["B", 0.1868, 0.6155, 0.04], ["B", 0.5033, 0.0605, 0.9189], ["O", 0.1729, 0.534, 0.2281], ["B", 0.6326, 0.9042, 0.4459], ["B", 0.1244, 0.3166, 0.5959], ["N", 0.5205, 0.2088, 0.5985], ["N", 0.7397, 0.2244, 0.4187], ["O", 0.1449, 0.2103, 0.3796], ["O", 0.3755, 0.627, 0.7641], ["O", 0.1578, 0.2109, 0.6304], ["O", 0.8591, 0.0564, 0.7773], ["Y", 0.5233, 0.5348, 0.0849], ["B", 0.3191, 0.7167, 0.8067], ["O", 0.3002, 0.0894, 0.6911], ["B", 0.1987, 0.3113, 0.3969], ["O", 0.2989, 0.6108, 0.0699], ["B", 0.9895, 0.7894, 0.2682], ["B", 0.4814, 0.6089, 0.8052], ["N", 0.3754, 0.8094, 0.8569], ["B", 0.0432, 0.4842, 0.6475], ["B", 0.7635, 0.5664, 0.4118], ["Y", 0.0509, 0.8185, 0.8451], ["O", 0.0457, 0.3675, 0.6562], ["B", 0.9463, 0.098, 0.2666], ["O", 0.046, 0.0172, 0.817], ["O", 0.6545, 0.3983, 0.1654], ["B", 0.7884, 0.7663, 0.8599], ["B", 0.7802, 0.6212, 0.0174], ["O", 0.464, 0.1589, 0.4036], ["B", 0.7636, 0.1259, 0.7828], ["B", 0.8636, 0.8799, 0.0245], ["B", 0.8538, 0.2582, 0.1552], ["O", 0.2076, 0.1592, 0.1967], ["O", 0.0944, 0.3367, 0.9446], ["N", 0.1987, 0.5898, 0.4228], ["O", 0.3278, 0.2064, 0.5272], ["O", 0.8601, 0.6188, 0.4467], ["B", 0.282, 0.2085, 0.928], ["O", 0.2574, 0.3711, 0.3147], ["O", 0.7716, 0.8341, 0.9585], ["O", 0.468, 0.4574, 0.4882], ["B", 0.9182, 0.6186, 0.859], ["O", 0.8862, 0.3647, 0.2059], ["O", 0.9791, 0.7374, 0.5529], ["O", 0.6731, 0.6311, 0.05], ["O", 0.3369, 0.827, 0.43], ["N", 0.8927, 0.921, 0.5055], ["B", 0.8986, 0.6276, 0.1972], ["O", 0.7109, 0.9869, 0.4696], ["O", 0.1325, 0.5218, 0.9993], ["N", 0.1715, 0.1512, 0.9067], ["B", 0.5032, 0.4852, 0.3908], ["O", 0.9434, 0.5434, 0.2644], ["O", 0.6643, 0.7988, 0.4113], ["B", 0.1227, 0.6182, 0.7635], ["Y", 0.776, 0.9145, 0.6559], ["B", 0.599, 0.1476, 0.6492], ["O", 0.6123, 0.8455, 0.1544], ["N", 0.2936, 0.6954, 0.2588], ["B", 0.8277, 0.9908, 0.4314], ["Y", 0.567, 0.7922, 0.972], ["N", 0.1815, 0.3595, 0.1272], ["N", 0.0168, 0.6242, 0.8151], ["O", 0.5677, 0.6034, 0.7226]]}, "run_times": ["r²SCAN and HSE06 on the channel's crystal in our DFT code (4 atoms): 11 s on 16 vCPUs (Intel Xeon).", "melt, quench and vibrations of the glass with PET-MAD, 6 runs (136 atoms): 2,813 to 3,064 s each on 4 vCPUs (AMD EPYC).", "r²SCAN relaxation of the glass in our DFT code, 6 runs (136 atoms): 104 to 662 s each on 16 vCPUs (AMD EPYC, Intel Xeon).", "levels of the glass in our DFT code, once with HSE06 and twice with dielectric-dependent PBE0, 6 runs (136 atoms): 250 to 452 s each on 16 vCPUs (AMD EPYC, Intel Xeon).", "melt and quench of the insulator on the channel with PET-MAD, 10 runs (314 atoms): 1,206 to 2,616 s each on 16 vCPUs (AMD EPYC, Intel Xeon).", "r²SCAN relaxation of the stack in our DFT code, 10 runs (404 atoms): 323 to 1,519 s each on 16 vCPUs (AMD EPYC, Intel Xeon)."]}